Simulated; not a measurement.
{"series": "A free film of a compound in the phase tetragonal (P4₂/nmc) with (101) faces, 6 layers of cations thick, at its crystal's own lattice, bare, doped with 1 × (1 La for the host's cation and 1 interstitial H) in the cell", "what_changes": "the compound", "about": "These values are gathered from the members' own records, and the series may have further members that aren't given here. A pair of members is compared in the methods that have both. The methods disagree on it if two put it in opposite orders, each by more than any stated margin, and it's otherwise too close to tell if one is within that margin. Signs are counted likewise. A percentage is null where the mean size is within the margin. Agreement between methods doesn't show that they're right.", "quantities": [{"quantity": "the segregation energy from the middle to the top layer, in eV for each atom of the first-named dopant", "methods_and_checks": ["Single points, in VASP unless another code is named, on r²SCAN+rVV10 structures that the learned potential PET-MAD searched, at 0 K with static nuclei. One-shot HSE06 is HSE06's energy and levels on r²SCAN+rVV10's orbitals, without self-consistency. Each member is in the lowest form that was found to keep its phase and its dopants' depth, and their sites in those needn't be alike. r²SCAN+rVV10's segregation energies, against 4 estimated from annealed surfaces (Y in ZrO2 and Al2O3, Ca in MgO and Mg in Al2O3): 143% off on average (our mark is 50%), and 3 are too large in size; 4 of 4 have the right sign. This missed our marks. Their trends across dopants, and the solution energies, are unchecked. A search with twice the effort, from another seed, found a lower form, by over 0.05 eV a cell, in 3 of 35 of the dopants' depths that keep their phase. The largest gain was 1.05 eV a cell, or 70% of their mean solution energy."], "members": [{"member": "HfO2", "note": "Its record lists doubts.", "r²SCAN+rVV10": -2.947, "r²SCAN": -2.832, "PBEsol": -2.714, "LDA": -2.985, "one-shot HSE06": -2.861}, {"member": "ZrO2", "note": "Its record lists doubts.", "r²SCAN+rVV10": -2.557, "r²SCAN": -2.45, "PBEsol": -2.385, "LDA": -2.647, "one-shot HSE06": -2.511}, {"member": "Hf0.5Zr0.5O2", "note": "Its record lists doubts. With the dopants in the middle, the bonds of a face's layer change by 0.32 Å, though the film passes our mark, so the values that count from it include that rearrangement.", "r²SCAN+rVV10": -2.703, "r²SCAN": -2.576, "PBEsol": -2.46, "LDA": -2.727, "one-shot HSE06": -2.577}], "agreement": {"margin": 0.03, "all methods": {"on_each_member's_sign": {"agree": 3, "disagree": 0}, "on_each_pair's_order": {"agree": 3, "disagree": 0}}, "r²SCAN against r²SCAN+rVV10": {"on_each_member's_sign": {"agree": 3, "disagree": 0}, "on_each_pair's_order": {"agree": 3, "disagree": 0}, "mean_difference": 0.116, "mean_absolute_difference_as_percent_of_the_mean_size": 4.3, "mean_absolute_difference_in_changes_between_members_as_percent_of_their_mean_size": 5.1}, "PBEsol against r²SCAN+rVV10": {"on_each_member's_sign": {"agree": 3, "disagree": 0}, "on_each_pair's_order": {"agree": 3, "disagree": 0}, "mean_difference": 0.216, "mean_absolute_difference_as_percent_of_the_mean_size": 7.9, "mean_absolute_difference_in_changes_between_members_as_percent_of_their_mean_size": 18.2}, "LDA against r²SCAN+rVV10": {"on_each_member's_sign": {"agree": 3, "disagree": 0}, "on_each_pair's_order": {"agree": 3, "disagree": 0}, "mean_difference": -0.0507, "mean_absolute_difference_as_percent_of_the_mean_size": 1.9, "mean_absolute_difference_in_changes_between_members_as_percent_of_their_mean_size": 16.9}, "one-shot HSE06 against r²SCAN+rVV10": {"on_each_member's_sign": {"agree": 3, "disagree": 0}, "on_each_pair's_order": {"agree": 3, "disagree": 0}, "mean_difference": 0.086, "mean_absolute_difference_as_percent_of_the_mean_size": 3.1, "mean_absolute_difference_in_changes_between_members_as_percent_of_their_mean_size": 20.5}}}, {"quantity": "the segregation energy from the middle to the second layer, in eV for each atom of the first-named dopant", "methods_and_checks": ["Single points, in VASP unless another code is named, on r²SCAN+rVV10 structures that the learned potential PET-MAD searched, at 0 K with static nuclei. One-shot HSE06 is HSE06's energy and levels on r²SCAN+rVV10's orbitals, without self-consistency. Each member is in the lowest form that was found to keep its phase and its dopants' depth, and their sites in those needn't be alike. r²SCAN+rVV10's segregation energies, against 4 estimated from annealed surfaces (Y in ZrO2 and Al2O3, Ca in MgO and Mg in Al2O3): 143% off on average (our mark is 50%), and 3 are too large in size; 4 of 4 have the right sign. This missed our marks. Their trends across dopants, and the solution energies, are unchecked. A search with twice the effort, from another seed, found a lower form, by over 0.05 eV a cell, in 3 of 35 of the dopants' depths that keep their phase. The largest gain was 1.05 eV a cell, or 70% of their mean solution energy."], "members": [{"member": "HfO2", "note": "Its record lists doubts.", "r²SCAN+rVV10": -0.672, "r²SCAN": -0.667, "PBEsol": -0.739, "LDA": -0.888, "one-shot HSE06": -0.758}, {"member": "ZrO2", "note": "Its record lists doubts.", "r²SCAN+rVV10": -0.338, "r²SCAN": -0.321, "PBEsol": -0.432, "LDA": -0.545, "one-shot HSE06": -0.402}, {"member": "Hf0.5Zr0.5O2", "note": "Its record lists doubts. With the dopants in the middle, the bonds of a face's layer change by 0.32 Å, though the film passes our mark, so the values that count from it include that rearrangement.", "r²SCAN+rVV10": -0.36, "r²SCAN": -0.34, "PBEsol": -0.437, "LDA": -0.555, "one-shot HSE06": -0.41}], "agreement": {"margin": 0.03, "all methods": {"on_each_member's_sign": {"agree": 3, "disagree": 0}, "on_each_pair's_order": {"agree": 2, "disagree": 0, "too_close_to_tell": 1}}, "r²SCAN against r²SCAN+rVV10": {"on_each_member's_sign": {"agree": 3, "disagree": 0}, "on_each_pair's_order": {"agree": 2, "disagree": 0, "too_close_to_tell": 1}, "mean_difference": 0.014, "mean_absolute_difference_as_percent_of_the_mean_size": 3.1, "mean_absolute_difference_in_changes_between_members_as_percent_of_their_mean_size": 4.5}, "PBEsol against r²SCAN+rVV10": {"on_each_member's_sign": {"agree": 3, "disagree": 0}, "on_each_pair's_order": {"agree": 2, "disagree": 0, "too_close_to_tell": 1}, "mean_difference": -0.0793, "mean_absolute_difference_as_percent_of_the_mean_size": 17.4, "mean_absolute_difference_in_changes_between_members_as_percent_of_their_mean_size": 8.1}, "LDA against r²SCAN+rVV10": {"on_each_member's_sign": {"agree": 3, "disagree": 0}, "on_each_pair's_order": {"agree": 2, "disagree": 0, "too_close_to_tell": 1}, "mean_difference": -0.206, "mean_absolute_difference_as_percent_of_the_mean_size": 45.1, "mean_absolute_difference_in_changes_between_members_as_percent_of_their_mean_size": 6.3}, "one-shot HSE06 against r²SCAN+rVV10": {"on_each_member's_sign": {"agree": 3, "disagree": 0}, "on_each_pair's_order": {"agree": 2, "disagree": 0, "too_close_to_tell": 1}, "mean_difference": -0.0667, "mean_absolute_difference_as_percent_of_the_mean_size": 14.6, "mean_absolute_difference_in_changes_between_members_as_percent_of_their_mean_size": 10.8}}}, {"quantity": "the segregation energy from the second to the top layer, in eV for each atom of the first-named dopant", "methods_and_checks": ["Single points, in VASP unless another code is named, on r²SCAN+rVV10 structures that the learned potential PET-MAD searched, at 0 K with static nuclei. One-shot HSE06 is HSE06's energy and levels on r²SCAN+rVV10's orbitals, without self-consistency. Each member is in the lowest form that was found to keep its phase and its dopants' depth, and their sites in those needn't be alike. r²SCAN+rVV10's segregation energies, against 4 estimated from annealed surfaces (Y in ZrO2 and Al2O3, Ca in MgO and Mg in Al2O3): 143% off on average (our mark is 50%), and 3 are too large in size; 4 of 4 have the right sign. This missed our marks. Their trends across dopants, and the solution energies, are unchecked. A search with twice the effort, from another seed, found a lower form, by over 0.05 eV a cell, in 3 of 35 of the dopants' depths that keep their phase. The largest gain was 1.05 eV a cell, or 70% of their mean solution energy."], "members": [{"member": "HfO2", "note": "Its record lists doubts.", "r²SCAN+rVV10": -2.274, "r²SCAN": -2.165, "PBEsol": -1.974, "LDA": -2.097, "one-shot HSE06": -2.103}, {"member": "ZrO2", "note": "Its record lists doubts.", "r²SCAN+rVV10": -2.22, "r²SCAN": -2.129, "PBEsol": -1.953, "LDA": -2.103, "one-shot HSE06": -2.109}, {"member": "Hf0.5Zr0.5O2", "note": "Its record lists doubts. With the dopants in the middle, the bonds of a face's layer change by 0.32 Å, though the film passes our mark, so the values that count from it include that rearrangement.", "r²SCAN+rVV10": -2.343, "r²SCAN": -2.236, "PBEsol": -2.023, "LDA": -2.172, "one-shot HSE06": -2.167}], "agreement": {"margin": 0.03, "all methods": {"on_each_member's_sign": {"agree": 3, "disagree": 0}, "on_each_pair's_order": {"agree": 2, "disagree": 0, "too_close_to_tell": 1}}, "r²SCAN against r²SCAN+rVV10": {"on_each_member's_sign": {"agree": 3, "disagree": 0}, "on_each_pair's_order": {"agree": 3, "disagree": 0}, "mean_difference": 0.102, "mean_absolute_difference_as_percent_of_the_mean_size": 4.5, "mean_absolute_difference_in_changes_between_members_as_percent_of_their_mean_size": 14.6}, "PBEsol against r²SCAN+rVV10": {"on_each_member's_sign": {"agree": 3, "disagree": 0}, "on_each_pair's_order": {"agree": 2, "disagree": 0, "too_close_to_tell": 1}, "mean_difference": 0.296, "mean_absolute_difference_as_percent_of_the_mean_size": 13.0, "mean_absolute_difference_in_changes_between_members_as_percent_of_their_mean_size": 43.1}, "LDA against r²SCAN+rVV10": {"on_each_member's_sign": {"agree": 3, "disagree": 0}, "on_each_pair's_order": {"agree": 2, "disagree": 0, "too_close_to_tell": 1}, "mean_difference": 0.155, "mean_absolute_difference_as_percent_of_the_mean_size": 6.8, "mean_absolute_difference_in_changes_between_members_as_percent_of_their_mean_size": 48.8}, "one-shot HSE06 against r²SCAN+rVV10": {"on_each_member's_sign": {"agree": 3, "disagree": 0}, "on_each_pair's_order": {"agree": 2, "disagree": 0, "too_close_to_tell": 1}, "mean_difference": 0.153, "mean_absolute_difference_as_percent_of_the_mean_size": 6.7, "mean_absolute_difference_in_changes_between_members_as_percent_of_their_mean_size": 52.8}}}, {"quantity": "the solution energy in the middle, against the dopants' and the host's own compounds and free H2O at 0 K, in eV for each atom of the first-named dopant", "methods_and_checks": ["Single points, in VASP unless another code is named, on r²SCAN+rVV10 structures that the learned potential PET-MAD searched, at 0 K with static nuclei. One-shot HSE06 is HSE06's energy and levels on r²SCAN+rVV10's orbitals, without self-consistency. Each member is in the lowest form that was found to keep its phase and its dopants' depth, and their sites in those needn't be alike. r²SCAN+rVV10's segregation energies, against 4 estimated from annealed surfaces (Y in ZrO2 and Al2O3, Ca in MgO and Mg in Al2O3): 143% off on average (our mark is 50%), and 3 are too large in size; 4 of 4 have the right sign. This missed our marks. Their trends across dopants, and the solution energies, are unchecked. A search with twice the effort, from another seed, found a lower form, by over 0.05 eV a cell, in 3 of 35 of the dopants' depths that keep their phase. The largest gain was 1.05 eV a cell, or 70% of their mean solution energy."], "members": [{"member": "HfO2", "note": "Its record lists doubts.", "r²SCAN+rVV10": 0.443, "r²SCAN": 0.417, "PBEsol": 0.38, "LDA": 0.328, "one-shot HSE06": 0.483}, {"member": "ZrO2", "note": "Its record lists doubts.", "r²SCAN+rVV10": 0.282, "r²SCAN": 0.254, "PBEsol": 0.186, "LDA": 0.152, "one-shot HSE06": 0.276}, {"member": "Hf0.5Zr0.5O2", "note": "Its record lists doubts. With the dopants in the middle, the bonds of a face's layer change by 0.32 Å, though the film passes our mark, so the values that count from it include that rearrangement.", "r²SCAN+rVV10": 0.199, "r²SCAN": 0.16, "PBEsol": 0.112, "LDA": 0.055, "one-shot HSE06": 0.175}], "agreement": {"margin": 0.03, "all methods": {"on_each_member's_sign": {"agree": 3, "disagree": 0}, "on_each_pair's_order": {"agree": 3, "disagree": 0}}, "r²SCAN against r²SCAN+rVV10": {"on_each_member's_sign": {"agree": 3, "disagree": 0}, "on_each_pair's_order": {"agree": 3, "disagree": 0}, "mean_difference": -0.031, "mean_absolute_difference_as_percent_of_the_mean_size": 10.1, "mean_absolute_difference_in_changes_between_members_as_percent_of_their_mean_size": 5.3}, "PBEsol against r²SCAN+rVV10": {"on_each_member's_sign": {"agree": 3, "disagree": 0}, "on_each_pair's_order": {"agree": 3, "disagree": 0}, "mean_difference": -0.082, "mean_absolute_difference_as_percent_of_the_mean_size": 26.6, "mean_absolute_difference_in_changes_between_members_as_percent_of_their_mean_size": 13.5}, "LDA against r²SCAN+rVV10": {"on_each_member's_sign": {"agree": 3, "disagree": 0}, "on_each_pair's_order": {"agree": 3, "disagree": 0}, "mean_difference": -0.13, "mean_absolute_difference_as_percent_of_the_mean_size": 42.1, "mean_absolute_difference_in_changes_between_members_as_percent_of_their_mean_size": 11.9}, "one-shot HSE06 against r²SCAN+rVV10": {"on_each_member's_sign": {"agree": 3, "disagree": 0}, "on_each_pair's_order": {"agree": 3, "disagree": 0}, "mean_difference": 0.00333, "mean_absolute_difference_as_percent_of_the_mean_size": 7.6, "mean_absolute_difference_in_changes_between_members_as_percent_of_their_mean_size": 26.2}}}, {"quantity": "the solution energy in the top layer, against the dopants' and the host's own compounds and free H2O at 0 K, in eV for each atom of the first-named dopant", "methods_and_checks": ["Single points, in VASP unless another code is named, on r²SCAN+rVV10 structures that the learned potential PET-MAD searched, at 0 K with static nuclei. One-shot HSE06 is HSE06's energy and levels on r²SCAN+rVV10's orbitals, without self-consistency. Each member is in the lowest form that was found to keep its phase and its dopants' depth, and their sites in those needn't be alike. r²SCAN+rVV10's segregation energies, against 4 estimated from annealed surfaces (Y in ZrO2 and Al2O3, Ca in MgO and Mg in Al2O3): 143% off on average (our mark is 50%), and 3 are too large in size; 4 of 4 have the right sign. This missed our marks. Their trends across dopants, and the solution energies, are unchecked. A search with twice the effort, from another seed, found a lower form, by over 0.05 eV a cell, in 3 of 35 of the dopants' depths that keep their phase. The largest gain was 1.05 eV a cell, or 70% of their mean solution energy."], "members": [{"member": "HfO2", "note": "Its record lists doubts.", "r²SCAN+rVV10": -2.503, "r²SCAN": -2.415, "PBEsol": -2.334, "LDA": -2.657, "one-shot HSE06": -2.378}, {"member": "ZrO2", "note": "Its record lists doubts.", "r²SCAN+rVV10": -2.275, "r²SCAN": -2.196, "PBEsol": -2.198, "LDA": -2.495, "one-shot HSE06": -2.236}, {"member": "Hf0.5Zr0.5O2", "note": "Its record lists doubts. With the dopants in the middle, the bonds of a face's layer change by 0.32 Å, though the film passes our mark, so the values that count from it include that rearrangement.", "r²SCAN+rVV10": -2.504, "r²SCAN": -2.416, "PBEsol": -2.348, "LDA": -2.672, "one-shot HSE06": -2.402}], "agreement": {"margin": 0.03, "all methods": {"on_each_member's_sign": {"agree": 3, "disagree": 0}, "on_each_pair's_order": {"agree": 2, "disagree": 0, "too_close_to_tell": 1}}, "r²SCAN against r²SCAN+rVV10": {"on_each_member's_sign": {"agree": 3, "disagree": 0}, "on_each_pair's_order": {"agree": 2, "disagree": 0, "too_close_to_tell": 1}, "mean_difference": 0.085, "mean_absolute_difference_as_percent_of_the_mean_size": 3.5, "mean_absolute_difference_in_changes_between_members_as_percent_of_their_mean_size": 3.9}, "PBEsol against r²SCAN+rVV10": {"on_each_member's_sign": {"agree": 3, "disagree": 0}, "on_each_pair's_order": {"agree": 2, "disagree": 0, "too_close_to_tell": 1}, "mean_difference": 0.134, "mean_absolute_difference_as_percent_of_the_mean_size": 5.5, "mean_absolute_difference_in_changes_between_members_as_percent_of_their_mean_size": 40.2}, "LDA against r²SCAN+rVV10": {"on_each_member's_sign": {"agree": 3, "disagree": 0}, "on_each_pair's_order": {"agree": 2, "disagree": 0, "too_close_to_tell": 1}, "mean_difference": -0.181, "mean_absolute_difference_as_percent_of_the_mean_size": 7.4, "mean_absolute_difference_in_changes_between_members_as_percent_of_their_mean_size": 28.8}, "one-shot HSE06 against r²SCAN+rVV10": {"on_each_member's_sign": {"agree": 3, "disagree": 0}, "on_each_pair's_order": {"agree": 2, "disagree": 0, "too_close_to_tell": 1}, "mean_difference": 0.0887, "mean_absolute_difference_as_percent_of_the_mean_size": 3.7, "mean_absolute_difference_in_changes_between_members_as_percent_of_their_mean_size": 37.6}}}, {"quantity": "the change in the top's vacuum level over the bottom's, with the dopants in the top layer, in eV", "methods_and_checks": ["Single points, in VASP unless another code is named, on r²SCAN+rVV10 structures that the learned potential PET-MAD searched, at 0 K with static nuclei. One-shot HSE06 is HSE06's energy and levels on r²SCAN+rVV10's orbitals, without self-consistency. Each member is in the lowest form that was found to keep its phase and its dopants' depth, and their sites in those needn't be alike. It hasn't been checked against measurements. A search with twice the effort, from another seed, found a lower form, by over 0.05 eV a cell, in 3 of 35 of the dopants' depths that keep their phase. The largest gain was 1.05 eV a cell, or 70% of their mean solution energy. A doped film often has several nearly tied forms, and which is lowest can change the vacuum's step by 1 eV, or as much as its whole size."], "members": [{"member": "HfO2", "note": "Its record lists doubts.", "r²SCAN+rVV10": -1.29, "r²SCAN": -1.29, "PBEsol": -1.27, "LDA": -1.3}, {"member": "ZrO2", "note": "Its record lists doubts.", "r²SCAN+rVV10": -1.17, "r²SCAN": -1.17, "PBEsol": -1.15, "LDA": -1.18}, {"member": "Hf0.5Zr0.5O2", "note": "Its record lists doubts. With the dopants in the middle, the bonds of a face's layer change by 0.32 Å, though the film passes our mark, so the values that count from it include that rearrangement.", "r²SCAN+rVV10": -1.23, "r²SCAN": -1.22, "PBEsol": -1.2, "LDA": -1.24}], "agreement": {"margin": 0.05, "all methods": {"on_each_member's_sign": {"agree": 3, "disagree": 0}, "on_each_pair's_order": {"agree": 2, "disagree": 0, "too_close_to_tell": 1}}, "r²SCAN against r²SCAN+rVV10": {"on_each_member's_sign": {"agree": 3, "disagree": 0}, "on_each_pair's_order": {"agree": 2, "disagree": 0, "too_close_to_tell": 1}, "mean_difference": 0.00333, "mean_absolute_difference_as_percent_of_the_mean_size": 0.3, "mean_absolute_difference_in_changes_between_members_as_percent_of_their_mean_size": 8.3}, "PBEsol against r²SCAN+rVV10": {"on_each_member's_sign": {"agree": 3, "disagree": 0}, "on_each_pair's_order": {"agree": 2, "disagree": 0, "too_close_to_tell": 1}, "mean_difference": 0.0233, "mean_absolute_difference_as_percent_of_the_mean_size": 1.9, "mean_absolute_difference_in_changes_between_members_as_percent_of_their_mean_size": 8.3}, "LDA against r²SCAN+rVV10": {"on_each_member's_sign": {"agree": 3, "disagree": 0}, "on_each_pair's_order": {"agree": 3, "disagree": 0}, "mean_difference": -0.01, "mean_absolute_difference_as_percent_of_the_mean_size": 0.8, "mean_absolute_difference_in_changes_between_members_as_percent_of_their_mean_size": 0.0}}}]}